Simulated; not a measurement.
{"formula": "Rb3PbF6", "space_group": "P2_1/c", "property": "magnetic ground state among collinear orders", "method": {"name": "r²SCAN", "program": "dft", "known_error": "On insulators without a U in our tests, it told rightly whether a magnet has a net moment or is an antiferromagnet in 124 of 135, missed measured ordered moments by 0.4 μB on average, and gave an order to 9 of 22 that really have none. Its competing phases and elements may have used any of our builds. Put on one zero, their energies agreed within 0.13 meV per atom in nine of ten, but about one magnetic run in fifty ended in another state."}, "notes": ["The moments are spins alone, and a site's is that within a sphere whose radius is about 0.4 of its atom's shortest bond.", "A label such as F1 counts that element's sites, in the structure's order.", "The values with spin–orbit coupling rest on a further run, with no atom moved and the spins started along c. All the others leave it out."], "caution": "Some of these results are doubtful; see the notes after them.", "values": {"magnetic_order": "antiferromagnetic", "kind_of_order_is_decided_in_this_method": false, "net_moment_μB_per_formula_unit": 0.0, "site_moments_μB": {"Pb": [0.17, -0.17], "F1": [0.1, -0.1], "F2": [0.1, -0.1], "F3": [0.1, -0.1]}, "with_spin_orbit": {"sizes_of_spin_moments_μB": {"Pb": 0.18}}, "without_it_on_the_same_k_points": {"sizes_of_spin_moments_μB": {"Pb": 0.17}}, "list_of_orders": [{"order": "the ground state's order (spins opposed in all of the Pb–Pb pairs at 6.60 Å, all at 6.66 Å and none at 6.91 Å)", "energy_meV_per_magnetic_atom": -0.4}, {"order": "spins opposed in all of the Pb–Pb pairs at 6.60 Å, none at 6.66 Å and none at 6.91 Å", "energy_meV_per_magnetic_atom": -0.4}, {"order": "spins opposed in all of the Pb–Pb pairs at 6.60 Å, half at 6.66 Å and none at 6.91 Å", "energy_meV_per_magnetic_atom": -0.4}, {"order": "spins opposed in none of the Pb–Pb pairs at 6.60 Å, half at 6.66 Å and all at 6.91 Å", "energy_meV_per_magnetic_atom": -0.4}, {"order": "parallel spins", "energy_meV_per_magnetic_atom": 0}]}, "structure": {"cell": {"a": 6.602, "b": 6.91, "c": 11.381, "beta": 124.59}, "sites": [["Rb", "2a", 0, 0, 0], ["Rb", "4e", 0.2262, 0.0554, 0.7458], ["Pb", "2d", 0.5, 0, 0.5], ["F", "4e", 0.177, 0.1793, 0.4504], ["F", "4e", 0.2554, 0.7362, 0.4276], ["F", "4e", 0.3924, 0.058, 0.2772]], "relaxed_in": "r²SCAN", "starting_structure": "a calculated one from the Alexandria database"}, "ground_state": {"method": "r²SCAN", "program": "dft", "energy_above_hull_meV_per_atom": 46}, "notes_on_the_results": {"notes": ["By their coarse meshes of k-points, the list's energies can be several meV off.", "The magnetic order is undecided, since the lowest states are too close to rank with confidence. One of them has a net moment of 1.0 μB per formula unit, and the values are for another. Spins are parallel out to 3.59 Å, and opposed in all of the F1–F3 pairs at 3.63 Å and in none of the F2–F3 pairs at 3.73 Å. With its spins parallel, the net moment is 1.00 μB per formula unit, which counts the spin outside the spheres too.", "This is the lowest state found from nine collinear starts. The list's distances and energies, per Pb or F atom, are from rougher runs with fewer k-points, on the structure relaxed from parallel spins. With the full k-points, and relaxed only where that promised a gain, this state lies 0.4 meV per Pb or F atom below parallel spins. Relaxing this order promised next to no gain, so its structure is the one to which the parallel start relaxed. The gap depends on the order: in r²SCAN and on the same k-points, another state, with a net moment of 1.0 μB per formula unit, has a gap that is 0.24 eV narrower. The list leaves out further states, from −0.3 up.", "The ground state's band edges weren't searched for again with spin–orbit coupling, so its gap with that may be too wide.", "Where a spin is spread over several atoms, as here, the gap in r²SCAN was typically about half of HSE06's in our tests.", "By the formula's charges, its Pb has a partly filled s shell, so in the real crystal those ions may split into two valences, and have no moments. In our tests the lowest forms of BaBiO₃, SrBiO₃ and BiO₂ had two Bi sites and no moments."]}}